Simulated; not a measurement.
{"formula": "Hf2InC", "space_group": "P6_3/mmc", "property": "relaxed structure and ground state", "method": {"name": "rev-vdW-DF2", "program": "VASP 6.6.1", "in_general": "The crystal is relaxed with density functional theory in VASP, a plane-wave PAW code, using rev-vdW-DF2, a nonlocal van der Waals functional, with spin. DFT starts from a learned potential's guess (PET-MAD or PET-OMat) where that lies near the starting structure, and from the starting structure too where the guess goes far. A few collinear magnetic orders are tried wherever a moment survives, and the relaxation keeps the starting symmetry unless such an order lowers it. All this is at 0 K, for perfectly ordered crystals, without zero-point energy, spin–orbit coupling or a Hubbard U. VASP gives the energies, forces and stresses, and our own optimiser moves the atoms and the cell, with the stress corrected for the finite cutoff."}, "structure": {"cell": {"a": 3.31, "c": 14.761}, "sites": [["Hf", "4f", "1/3", "2/3", 0.5825], ["In", "2c", "1/3", "2/3", 0.25], ["C", "2a", 0, 0, 0]], "relaxed_in": "rev-vdW-DF2", "starting_structure": "a calculated one from the Materials Project", "before_relaxation": {"space_group": "P6_3/mmc", "cell": {"a": 3.31, "c": 14.773}, "sites": [["Hf", "4f", "1/3", "2/3", 0.5823], ["In", "2c", "1/3", "2/3", 0.25], ["C", "2a", 0, 0, 0]]}}, "values": {"volume_Å3_per_atom": 17.5, "density_g_per_cm3": 11.47, "formation_energy_eV_per_atom": -0.748, "band_gap_eV": 0.0, "magnetic_order": "none"}, "notes_on_the_results": {"notes": ["Relaxed Hf₂InC: space group P6_3/mmc, 8 atoms in the primitive cell, 17.50 Å³ per atom, 11.47 g/cm³", "Neighbours: Hf has 3 C at 2.27 Å, 9 Hf (3 at 3.10 and 6 at 3.31 Å) and 3 In at 3.12 Å. In has 6 Hf at 3.12 Å and 6 In at 3.31 Å [anticuboctahedron]. C has 6 Hf at 2.27 Å [CHf₆ octahedron, angles 86 to 94°].", "Formation energy: −0.748 eV per atom, from hcp Hf (space group P6_3/mmc), tetragonal In (space group I4/mmm) and graphite (space group P6_3/mmc).", "Magnetism: no moments. No lower state came from starting with parallel spins.", "Band gap (rev-vdW-DF2): none, so it is a metal. The density of states at the Fermi level, averaged over about 0.1 eV, is 0.26 per eV per atom."]}, "run_times": {"this_calculation": ["VASP, rev-vdW-DF2 single point, 4 runs (8 atoms): from 34 s (300 k-points, light settings) to 1.8 min (72 k-points, spin-polarised, light settings) on 16 vCPUs (AMD EPYC), summing to 4.8 min.", "The learned potential PET-OMat, finite-difference Hessian to precondition DFT's relaxation, 2 runs (8 atoms): 7 to 8 s each on 4 vCPUs (AMD EPYC).", "VASP, rev-vdW-DF2 relaxation, 2 runs (8 atoms, 3 steps): 2.5 min (162 k-points) and 3.5 min (432 k-points) on 16 vCPUs (AMD EPYC).", "VASP, rev-vdW-DF2 single point with band energies (8 atoms, 432 k-points, bands at 96 k-points): 1.9 min on 16 vCPUs (Intel Xeon).", "Together these used 3.4 vCPU-hours."]}}